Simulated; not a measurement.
{"formula": "Mg2Ge3O8", "space_group": "C2/m", "property": "doping limits", "method": {"name": "r²SCAN supercells of the charged native defects, at one k-point, corrected for their size, and set against HSE06's band edges", "program": "VASP 6.6.1, with our DFT code for the band edges and the permittivity, and pydefect 0.10.1 for the correction", "known_error": "Where two crystals' limits differed by 0.75 eV or more, the one with the lower value had reached the higher measured carrier density in 26 of 26 p-type pairs, mostly against three oxides, and 36 of 47 n-type ones, and in wide gaps the limits can be too hopeful by 0.7 eV or more."}, "notes": ["The limits are from vacancies of Mg, Ge and O; interstitial Mg, Ge and O; the antisites O on Mg, O on Ge, Mg on O, Ge on O, Ge on Mg and Mg on Ge. Net charges are in brackets, with any spin. With its electrons paired, each is taken at its usual charges, or, if it has none, at growing charges of both signs, up to one that is too great for it, and beyond 4 only as far as its ions' full charges lead. Unpaired electrons are tried where one of those states has a level for them. A listed state needn't be the defect's stable one anywhere in the gap, and at a high charge may include carriers that the host traps beside it. The supercell has 78 atoms, and its images lie 9.8 Å apart. There, at one mean-value k-point, away from Γ, VASP relaxed 125 defect structures with PBEsol, and then, with r²SCAN, each defect's best at each charge that it held. A relaxation stops, often at its first step in the second functional, once it is predicted to gain under 4 meV more in the first or 8 meV in the second, and that gain is counted. One that runs out of steps may have up to 50 meV left. The size correction (after Kumagai and Oba) uses a static permittivity of 7.5 to 10.8 by axis.", "A limit is the Fermi level at which the first of these native defects costs nothing, and says nothing of whether a dopant dissolves or is shallow.", "The remaining notes are on the crystal's structure and ground state.", "The gap in r²SCAN is typically 20 to 30% too narrow, by our tests."], "caution": "Some of these results are doubtful; see the notes after them.", "structure": {"cell": {"a": 9.912, "b": 5.691, "c": 4.882, "beta": 102.67}, "sites": [["Mg", "4i", 0.2874, 0, 0.8953], ["Ge", "2a", 0, 0, 0], ["Ge", "4h", 0, 0.2603, 0.5], ["O", "4i", 0.0999, 0, 0.3728], ["O", "4i", 0.3946, 0, 0.5992], ["O", "8j", 0.1135, 0.2262, 0.8697]], "relaxed_in": "r²SCAN", "starting_structure": "a calculated one from the Alexandria database"}, "values": {"host_band_gap_eV": 5.32, "p_type_limit_above_valence_band_eV": 1.76, "n_type_limit_below_conduction_band_eV": 0.77, "growth_for_these_limits": "the best for each doping"}, "ground_state": {"method": "r²SCAN", "program": "our DFT code", "energy_above_hull_meV_per_atom": 37, "magnetic_order": "none"}, "notes_on_the_results": {"notes": ["Aligned by the mean electrostatic potential, HSE06's valence-band top lies 0.87 eV below r²SCAN's, and its conduction-band bottom 0.32 eV above r²SCAN's, whose gap is 4.13 eV with the supercell's settings. The chemical potentials are bounded by the crystal's competing phases, calculated in our DFT code with r²SCAN at 0 K, and by O₂ at 1000 K and 1 bar, with free energies from CODATA and the NIST-JANAF tables. Any lower form of its own formula is ignored. These energies put the crystal 37 meV per atom above its competing phases of other formulas, so it is taken as level with them, which narrows the chemical potentials' range or fixes them.", "p-type limit: 1.76 eV, counted from the valence-band top into the gap. With the Fermi level there, Ge on Mg (2+) costs nothing. This is with chemical potentials, counted from the elements at 0 K, of −5.20 eV for Mg, −3.25 eV for Ge and −1.10 eV for O, in equilibrium with O₂ gas at 1000 K and 1 bar, solid GeO₂ from the Materials Project and solid MgGeO₃ from the Materials Project.", "In that growth, with the Fermi level at the valence-band top, the formation energies, in the order in which the donors would pin it, are −3.52 eV for Ge on Mg (2+), −2.20 eV for the O vacancy (2+), −2.15 eV for interstitial Mg (2+), −3.88 eV for interstitial Ge (4+), −3.11 eV for Mg on O (4+), −3.22 eV for Ge on O (6+), −2.02 eV for Ge on O (4+), −2.46 eV for Ge on O (5+, spin 1/2), −1.10 eV for interstitial Ge (3+, spin 1/2), −0.74 eV for Mg on O (3+, spin 1/2), 0.23 eV for Ge on Mg (+, spin 1/2), 0.80 eV for Ge on O (3+, spin 1/2), 1.33 eV for Mg on O (2+), 1.56 eV for interstitial Ge (2+), 1.12 eV for the O vacancy (+, spin 1/2), 3.62 eV for O on Mg (3+, spin 1/2), 3.47 eV for Ge on O (2+), 4.09 eV for O on Mg (2+), 4.70 eV for O on Mg (+, spin 1/2), 5.48 eV for Mg on O (+, spin 1/2), 6.52 eV for Ge on O (+, spin 1/2) and 7.41 eV for O on Ge (+, spin 1/2). Ge on Mg (2+) has 5 O at 1.83 to 1.97 Å, where Mg had 5 O at 1.97 to 2.13 Å.", "n-type limit: 0.77 eV, counted from the conduction-band bottom into the gap. With the Fermi level there, Mg on Ge (2−) costs nothing. This is with chemical potentials, counted from the elements at 0 K, of −3.57 eV for Mg, 0.00 eV for Ge and −2.73 eV for O, in equilibrium with elemental Ge, solid GeO₂ from the Materials Project and solid MgGeO₃ from the Materials Project.", "In that growth, with the Fermi level at the conduction-band bottom, the formation energies, in the order in which the acceptors would pin it, are −1.53 eV for Mg on Ge (2−), −0.73 eV for the Mg vacancy (2−), −0.09 eV for the Ge vacancy (4−), 1.91 eV for the Ge vacancy (3−, spin 1/2), 4.19 eV for O on Ge (6−), 4.84 eV for O on Ge (5−, spin 1/2), 4.55 eV for O on Ge (4−), 4.95 eV for O on Mg (4−), 2.95 eV for interstitial O (2−), 4.95 eV for O on Mg (3−, spin 1/2), 3.70 eV for Ge on O (2−), 5.75 eV for O on Ge (3−, spin 1/2), 8.26 eV for Mg on O (4−), 5.24 eV for O on Mg (2−), 2.96 eV for Mg on Ge (−, spin 1/2), 6.29 eV for Mg on O (2−), 3.57 eV for the Mg vacancy (−, spin 1/2), 3.58 eV for interstitial O (−, spin 1/2), 7.80 eV for O on Ge (2−), 4.65 eV for Ge on O (−, spin 1/2), 6.67 eV for Mg on O (−, spin 1/2), 6.73 eV for O on Mg (−, spin 1/2) and 10.29 eV for O on Ge (−, spin 1/2). Where a defect costs more at a greater charge, by these energies it never takes that charge with the Fermi level in the gap. Mg on Ge (2−) has 6 O at 1.99 to 2.05 Å, where Ge had 6 O at 1.87 to 1.91 Å.", "HSE06 often falls short in a gap this wide. DD-RSH-CAM, a hybrid whose exact exchange follows the crystal's screening in r²SCAN, puts the band edges 7.2 eV apart, by our DFT code and without spin–orbit coupling. In oxides that is often 0.5 eV or more too wide. With its edges in place of HSE06's, the same defects would give a p-type limit of 3.15 eV and an n-type limit of 1.27 eV. In our tests on four oxides and nitrides, published n-type limits lay within about 0.2 eV of DD-RSH-CAM's, and three p-type ones between the two hybrids'.", "O on Mg (4+) and O on Ge (2+) are left out, since each doesn't hold that charge here, and takes electrons from the valence band or from distant atoms. Mg on O (3−), Ge on O (4−) and Ge on O (3−) are left out, since each doesn't hold that charge here, and gives electrons to the conduction band or to distant atoms. Whether a defect holds a charge was tested only in PBEsol or r²SCAN, so a state that is left out might be held with the Fermi level between r²SCAN's band edge and HSE06's. A hole or an electron in a wide orbital that is made of a band's own states is taken to move with that band's edge from r²SCAN to HSE06. The formation energies above include that change, which is 0.87 eV for the Mg vacancy (−, spin 1/2) and 0.87 eV for Mg on Ge (−, spin 1/2)."]}, "run_times": {"this_property": ["Our DFT code, r²SCAN single point (13 atoms, 64 k-points): 5 s on 4 vCPUs (AMD EPYC 9R45).", "Our DFT code, HSE06 single point with band energies (13 atoms, 48 k-points, bands at 1 k-point): 29 s on 16 vCPUs (AMD EPYC).", "Our DFT code, r²SCAN single point with band energies (13 atoms, 150 k-points, bands at 4 k-points): 8 s on 4 vCPUs (Intel Xeon Platinum 8488C).", "Our DFT code, r²SCAN DFPT Γ-point phonons, permittivity and Born charges with their ground state (13 atoms, 64 k-points, further k-points of its own for the field's response): 82 s on 4 vCPUs (Intel Xeon Platinum 8259CL).", "pydefect, finite-size charge corrections, 171 runs: 2 to 4 s each on 4 vCPUs, summing to 6.3 min.", "Our DFT code, r²SCAN DFPT permittivity and Born charges with their ground state (13 atoms, 64 k-points, further k-points of its own for the field's response): 11 s on 16 vCPUs (AMD EPYC).", "Our DFT code, RPA@r²SCAN dielectric matrix at one q-point with its ground state (13 atoms, 6 k-points, 1,206 empty bands, 150 eV screening cutoff): 22 s on 16 vCPUs (AMD EPYC).", "Our DFT code, DD-RSH-CAM single point (13 atoms, 48 k-points): 33 s on 16 vCPUs (AMD EPYC).", "Our DFT code, DD-RSH-CAM's screened stand-in single point with band energies (13 atoms, 48 k-points, bands at 1 k-point): 42 s on 16 vCPUs (AMD EPYC).", "Its runs, timed or not, include those on the perfect crystal, and any on an element, but not those behind its hull of competing phases."]}}